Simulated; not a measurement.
{"series": "Wet etching of GeCl₃–OGeH₃, with 3 further water molecules", "what_changes": "the etchant", "about": "These values are gathered from the members' own records, and the series may have further members that aren't given here. A pair of members is compared in the methods that have both. The methods disagree on it if two put it in opposite orders, each by more than any stated margin, and it's otherwise too close to tell if one is within that margin. Signs are counted likewise. A percentage is null where the mean size is within the margin. Agreement between methods doesn't show that they're right.", "quantities": [{"quantity": "the free-energy barrier at 25 °C, in kJ/mol, as the largest rise from the separate reactants, their complex or an intermediate", "methods_and_checks": ["Each cluster is a free molecule, whose name gives the bond that breaks after a dash, or as atoms 1 and 2 of its SMILES, and one step's rate isn't a film's etch rate. The functionals' values are def2-TZVPD single points by PySCF 2.15.1, in SMD water unless another continuum is named, on B3LYP-D4's structures, which a learned potential proposed, and with B3LYP-D4's vibrations. Any CCSD(T) is Psi4 1.11's DLPNO, with MP2's correction to the basis limit and ωB97M-V's solvation. The separate reactants are the cluster alone, and the etchant with its waters, each at 1 mol/L but for water, which is pure. Every method's barrier is along the path whose top is the lowest found by ωB97M-V, though it may start from a minimum beside that path, and every method's highest free energy is on that same path, which needn't be the lowest by the other methods. These calculations missed their check against measurements. ωB97M-V's barriers are 13 kJ/mol (17%) off on average for molecules in water, and order 49 of 53 clearly different pairs rightly, but its differences are about as far off as the measured ones are large. Against films' etch rates it's 27 kJ/mol (30%) off for Si, Ge and their compounds, and 44 (54%) too low for metals' oxides. It orders only 24 of 35 clear pairs of films rightly, and wrongly makes nitride faster than silica in dilute HF, and Ge slower than Si in H₂O₂.", {"for": ["OH⁻", "H₃O⁺ (hydrolysis)"], "about": "Water's own path also runs in such a bath, so a barrier above water's doesn't mean that this etchant slows the step."}, {"for": ["HF with H₃O⁺", "HCl"], "about": "The etchant's parts start together, and the cost of bringing them together from a dilute bath is left out."}], "members": [{"member": "water", "note": "Associative. Its record lists a doubt.", "ωB97M-V": 39.3, "PBE0-D3(BJ)": 42.0, "r²SCAN-D4": 37.0, "LC-ωPBE-D3(BJ)": 43.7, "ωB97M-V in C-PCM": 38.8}, {"member": "OH⁻", "note": "Associative.", "ωB97M-V": 48.7, "PBE0-D3(BJ)": 49.5, "r²SCAN-D4": 44.5, "LC-ωPBE-D3(BJ)": 50.1, "ωB97M-V in C-PCM": 45.1}, {"member": "H₃O⁺ (hydrolysis)", "note": "Associative.", "ωB97M-V": 66.8, "PBE0-D3(BJ)": 68.8, "r²SCAN-D4": 63.5, "LC-ωPBE-D3(BJ)": 71.3, "ωB97M-V in C-PCM": 79.1}, {"member": "HF", "note": "Associative.", "ωB97M-V": 42.9, "PBE0-D3(BJ)": 47.5, "r²SCAN-D4": 36.1, "LC-ωPBE-D3(BJ)": 47.9, "ωB97M-V in C-PCM": 47.8}, {"member": "F⁻", "note": "Associative. Its record lists a doubt.", "ωB97M-V": 41.5, "PBE0-D3(BJ)": 45.9, "r²SCAN-D4": 40.4, "LC-ωPBE-D3(BJ)": 44.2, "ωB97M-V in C-PCM": 49.2}, {"member": "HF₂⁻", "note": "Associative. Its record lists a doubt.", "ωB97M-V": 48.9, "PBE0-D3(BJ)": 50.0, "r²SCAN-D4": 46.9, "LC-ωPBE-D3(BJ)": 50.3, "ωB97M-V in C-PCM": 54.2}, {"member": "HF with H₃O⁺", "note": "Associative. Its zero leaves out the coming together of HF and H₃O⁺ from a dilute bath, whose free energy is +21 kJ/mol by ωB97M-V at 1 mol/L, from three waters round each.", "ωB97M-V": 47.3, "PBE0-D3(BJ)": 54.4, "r²SCAN-D4": 47.2, "LC-ωPBE-D3(BJ)": 53.7, "ωB97M-V in C-PCM": 59.7}, {"member": "H₃PO₄", "note": "Associative.", "ωB97M-V": 57.8, "PBE0-D3(BJ)": 57.4, "r²SCAN-D4": 54.6, "LC-ωPBE-D3(BJ)": 58.9, "ωB97M-V in C-PCM": 56.1}, {"member": "HCl", "note": "Associative. Its zero leaves out the coming together of Cl⁻ and H₃O⁺ from a dilute bath, whose free energy is +22 kJ/mol by ωB97M-V at 1 mol/L, from three waters round each.", "ωB97M-V": 52.2, "PBE0-D3(BJ)": 59.1, "LC-ωPBE-D3(BJ)": 55.8, "ωB97M-V in C-PCM": 47.0}, {"member": "H₂O₂, keeping its O–O bond", "note": "Associative.", "ωB97M-V": 60.0, "PBE0-D3(BJ)": 59.3, "r²SCAN-D4": 45.9, "LC-ωPBE-D3(BJ)": 66.5, "ωB97M-V in C-PCM": 60.5}]}, {"quantity": "the path's highest free energy above the separate reactants at 25 °C, in kJ/mol", "methods_and_checks": ["Each cluster is a free molecule, whose name gives the bond that breaks after a dash, or as atoms 1 and 2 of its SMILES, and one step's rate isn't a film's etch rate. The functionals' values are def2-TZVPD single points by PySCF 2.15.1, in SMD water unless another continuum is named, on B3LYP-D4's structures, which a learned potential proposed, and with B3LYP-D4's vibrations. Any CCSD(T) is Psi4 1.11's DLPNO, with MP2's correction to the basis limit and ωB97M-V's solvation. The separate reactants are the cluster alone, and the etchant with its waters, each at 1 mol/L but for water, which is pure. Every method's barrier is along the path whose top is the lowest found by ωB97M-V, though it may start from a minimum beside that path, and every method's highest free energy is on that same path, which needn't be the lowest by the other methods. These calculations missed their check against measurements. ωB97M-V's barriers are 13 kJ/mol (17%) off on average for molecules in water, and order 49 of 53 clearly different pairs rightly, but its differences are about as far off as the measured ones are large. Against films' etch rates it's 27 kJ/mol (30%) off for Si, Ge and their compounds, and 44 (54%) too low for metals' oxides. It orders only 24 of 35 clear pairs of films rightly, and wrongly makes nitride faster than silica in dilute HF, and Ge slower than Si in H₂O₂.", {"for": ["OH⁻", "H₃O⁺ (hydrolysis)"], "about": "Water's own path also runs in such a bath, so a barrier above water's doesn't mean that this etchant slows the step."}, {"for": ["HF with H₃O⁺", "HCl"], "about": "The etchant's parts start together, and the cost of bringing them together from a dilute bath is left out."}], "members": [{"member": "water", "ωB97M-V": 39.3, "PBE0-D3(BJ)": 42.0, "r²SCAN-D4": 37.0, "LC-ωPBE-D3(BJ)": 43.7, "ωB97M-V in C-PCM": 38.8}, {"member": "OH⁻", "ωB97M-V": 43.7, "PBE0-D3(BJ)": 49.5, "r²SCAN-D4": 44.5, "LC-ωPBE-D3(BJ)": 49.2, "ωB97M-V in C-PCM": 45.1}, {"member": "H₃O⁺ (hydrolysis)", "ωB97M-V": 66.8, "PBE0-D3(BJ)": 68.8, "r²SCAN-D4": 63.5, "LC-ωPBE-D3(BJ)": 71.3, "ωB97M-V in C-PCM": 79.1}, {"member": "HF", "ωB97M-V": 42.9, "PBE0-D3(BJ)": 47.5, "r²SCAN-D4": 36.1, "LC-ωPBE-D3(BJ)": 47.9, "ωB97M-V in C-PCM": 47.8}, {"member": "F⁻", "ωB97M-V": 41.5, "PBE0-D3(BJ)": 45.9, "r²SCAN-D4": 40.4, "LC-ωPBE-D3(BJ)": 44.2, "ωB97M-V in C-PCM": 49.2}, {"member": "HF₂⁻", "ωB97M-V": 48.9, "PBE0-D3(BJ)": 50.0, "r²SCAN-D4": 46.9, "LC-ωPBE-D3(BJ)": 50.3, "ωB97M-V in C-PCM": 54.2}, {"member": "HF with H₃O⁺", "ωB97M-V": 47.3, "PBE0-D3(BJ)": 54.4, "r²SCAN-D4": 47.2, "LC-ωPBE-D3(BJ)": 53.7, "ωB97M-V in C-PCM": 59.7}, {"member": "H₃PO₄", "ωB97M-V": 57.8, "PBE0-D3(BJ)": 57.4, "r²SCAN-D4": 54.6, "LC-ωPBE-D3(BJ)": 58.9, "ωB97M-V in C-PCM": 56.1}, {"member": "HCl", "ωB97M-V": 52.2, "PBE0-D3(BJ)": 59.1, "LC-ωPBE-D3(BJ)": 55.8, "ωB97M-V in C-PCM": 47.0}, {"member": "H₂O₂, keeping its O–O bond", "ωB97M-V": 60.0, "PBE0-D3(BJ)": 59.3, "r²SCAN-D4": 45.9, "LC-ωPBE-D3(BJ)": 66.5, "ωB97M-V in C-PCM": 60.5}]}, {"quantity": "the free energy of the whole reaction with the neutral reagent, between separate molecules with no explicit water at 25 °C, in kJ/mol", "methods_and_checks": ["Each cluster is a free molecule, whose name gives the bond that breaks after a dash, or as atoms 1 and 2 of its SMILES, and one step's rate isn't a film's etch rate. The functionals' values are def2-TZVPD single points by PySCF 2.15.1, in SMD water unless another continuum is named, on B3LYP-D4's structures, which a learned potential proposed, and with B3LYP-D4's vibrations. Any CCSD(T) is Psi4 1.11's DLPNO, with MP2's correction to the basis limit and ωB97M-V's solvation. The separate reactants are the cluster alone, and the etchant with its waters, each at 1 mol/L but for water, which is pure.", "Against eight measured equilibria, ωB97M-V's net reactions are 28 kJ/mol (109%) too favourable for the four in which HF replaces a borate's OH, and 6 (47%) off on average for the rest.", {"for": ["HF"], "about": "Against the NBS tables (Wagman et al., J. Phys. Chem. Ref. Data 11, Suppl. 2, 1982), ωB97M-V in SMD hydrates a lone HF 14 kJ/mol (43%) too weakly, and a water 4 kJ/mol (16%) too strongly, which by itself makes the side with HF too high."}], "members": [{"member": "water", "ωB97M-V": 4.1, "PBE0-D3(BJ)": 3.7, "r²SCAN-D4": 2.0, "LC-ωPBE-D3(BJ)": 5.3, "CCSD(T)": 6.4, "ωB97M-V in C-PCM": 4.3}, {"member": "HF", "ωB97M-V": -0.8, "PBE0-D3(BJ)": 1.0, "r²SCAN-D4": -4.5, "LC-ωPBE-D3(BJ)": 1.0, "CCSD(T)": 5.6, "ωB97M-V in C-PCM": -0.8}, {"member": "H₃PO₄", "ωB97M-V": 23.9, "PBE0-D3(BJ)": 23.9, "r²SCAN-D4": 24.6, "LC-ωPBE-D3(BJ)": 22.0, "CCSD(T)": 26.0, "ωB97M-V in C-PCM": 21.9}, {"member": "HCl", "ωB97M-V": -12.1, "PBE0-D3(BJ)": -17.4, "r²SCAN-D4": -12.8, "LC-ωPBE-D3(BJ)": -9.8, "CCSD(T)": -9.9, "ωB97M-V in C-PCM": -9.8}, {"member": "H₂O₂, keeping its O–O bond", "ωB97M-V": 31.3, "PBE0-D3(BJ)": 31.4, "r²SCAN-D4": 25.1, "LC-ωPBE-D3(BJ)": 35.3, "CCSD(T)": 31.8, "ωB97M-V in C-PCM": 28.5}], "agreement": {"margin": 4.0, "all methods": {"on_each_member's_sign": {"agree": 3, "disagree": 1, "too_close_to_tell": 1}, "on_each_pair's_order": {"agree": 8, "disagree": 0, "too_close_to_tell": 2}}, "PBE0-D3(BJ) against ωB97M-V": {"on_each_member's_sign": {"agree": 3, "disagree": 0, "too_close_to_tell": 2}, "on_each_pair's_order": {"agree": 9, "disagree": 0, "too_close_to_tell": 1}, "mean_difference": -0.76, "mean_absolute_difference_as_percent_of_the_mean_size": 10.5, "mean_absolute_difference_in_changes_between_members_as_percent_of_their_mean_size": 13.2}, "r²SCAN-D4 against ωB97M-V": {"on_each_member's_sign": {"agree": 3, "disagree": 0, "too_close_to_tell": 2}, "on_each_pair's_order": {"agree": 9, "disagree": 0, "too_close_to_tell": 1}, "mean_difference": -2.4, "mean_absolute_difference_as_percent_of_the_mean_size": 18.6, "mean_absolute_difference_in_changes_between_members_as_percent_of_their_mean_size": 15.1}, "LC-ωPBE-D3(BJ) against ωB97M-V": {"on_each_member's_sign": {"agree": 4, "disagree": 0, "too_close_to_tell": 1}, "on_each_pair's_order": {"agree": 10, "disagree": 0}, "mean_difference": 1.48, "mean_absolute_difference_as_percent_of_the_mean_size": 15.5, "mean_absolute_difference_in_changes_between_members_as_percent_of_their_mean_size": 11.6}, "CCSD(T) against ωB97M-V": {"on_each_member's_sign": {"agree": 4, "disagree": 0, "too_close_to_tell": 1}, "on_each_pair's_order": {"agree": 9, "disagree": 0, "too_close_to_tell": 1}, "mean_difference": 2.7, "mean_absolute_difference_as_percent_of_the_mean_size": 18.7, "mean_absolute_difference_in_changes_between_members_as_percent_of_their_mean_size": 10.8}, "ωB97M-V in C-PCM against ωB97M-V": {"on_each_member's_sign": {"agree": 4, "disagree": 0, "too_close_to_tell": 1}, "on_each_pair's_order": {"agree": 10, "disagree": 0}, "mean_difference": -0.46, "mean_absolute_difference_as_percent_of_the_mean_size": 10.1, "mean_absolute_difference_in_changes_between_members_as_percent_of_their_mean_size": 11.1}}}]}